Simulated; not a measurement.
{"material": "A free film of rock salt (Fm-3m) MgO with (110) faces, 10 layers of cations thick, in a 2×2 cell, at its crystal's own lattice, with 1 × (H2O taken up) on each face of the cell", "series": ["A free film of rock salt (Fm-3m) MgO with (110) faces, 10 layers of cations thick, in a 2×2 cell, at its crystal's own lattice, with n × (H2O taken up) on each face of the cell. What changes is the number n.", "A free film of rock salt (Fm-3m) MgO with (110) faces, 10 layers of cations thick, in a 2×2 cell, at its crystal's own lattice, with both faces ended alike. What changes is the ending."], "method": "Plane-wave PAW DFT in VASP 6.6.1, with static nuclei and a 600 eV cutoff, on a neutral periodic film of Mg40O42H4 with 14 Å of vacuum and a dipole correction. It was cut from the crystal's r²SCAN+rVV10 structure (indexed on a cell of 4.187, 4.187 and 4.187 Å at 90.0°, 90.0° and 90.0°), with a face of 5.921 × 8.374 Å at 90.0°. Energies are on a 3×1 k-mesh that is shifted off Γ. Levels are on a 3×2 one with Γ, which can miss a band's edge, and so are HSE06's energies, as differences from r²SCAN+rVV10's. One-shot HSE06 is HSE06's energy and levels on r²SCAN+rVV10's orbitals, without self-consistency. There is no vibrational energy, substrate or electrode. The learned potential PET-MAD, with an electrostatic term of ours, relaxed 453 arrangements of a face on 1 cut of the crystal, with the inside held, and then 36 whole films. With its steps, r²SCAN+rVV10 relaxed 1 structure. No larger cell was searched, and no other phase unless the film fell into it. Its cations were cut only as they can be in the face's smallest cell. Every atom was free, with no symmetry. The other functionals' values are single points on that structure and on its crystal's. By our own marks, a film keeps its phase if at most a twentieth of its middle layers' bonds break, as few are new, and as vectors they lie within 0.35 Å of the crystal's on average. A bond that moves by over 1.2 Å counts as broken.", "known_errors": ["r²SCAN+rVV10's adsorption energies of water, with no vibrations, against 10 heats measured on oxides' powders: 39% off on average (our mark is 25%), and 10 are too large in size; the changes between them are 59% off (mark 50%), and 26 of 33 go the right way. This missed our marks.", "r²SCAN+rVV10's adsorption energies of water and ammonia, with no vibrations, against 6 from thermal desorption off single faces of TiO2 and MgO: 24% off on average (our mark is 25%), and 5 are too large in size; the changes between them are 40% off (mark 50%), and 6 of 6 go the right way. This met our marks.", "r²SCAN+rVV10's surface energies with water, against 7 measured on powders: 62% off on average (our mark is 25%), and 0 are too large in size; the changes between them are 92% off (mark 50%), and 13 of 17 go the right way. This missed our marks.", "The crystals' ionisation energies in HSE06, one-shot or self-consistent, against 9 from photoemission on oxides and GaN: 7% off on average (our mark is 10%), and 3 are too large in size; the changes between them are 71% off (mark 50%), and 24 of 27 go the right way. This missed our marks.", "A search with twice the effort, from another seed, found a lower form, by over 0.02 J/m², in 3 of 34 films with an ending or moved ions that keep their phase. The largest gain was 0.09 J/m², or 8% of their mean surface energy.", "The records give the forms so found, but a film with no such start may have missed as much.", "With hydrogen on the faces, the levels depend on which of several nearly tied arrangements is lowest. In 33 of our first 94 watered films with several forms, those within 0.1 eV of each other differed by over 0.5 eV in the vacuum's step, and by up to 1.9 eV, or 30% of an ionisation energy.", "In PBEsol, Quantum ESPRESSO's energies for each area differ from VASP's by 1.1% on average, in 82 of our bare films.", "On average over the 12 of our bare MgO films that had both, one-shot HSE06 differs from self-consistent HSE06 by 0.3% in the energy for each area, +0.18 eV (+3.1%) in the ionisation energy and +0.05 eV (+1.3%) in the gap."], "thickness_at_the_crystal's_density_nm": 1.48, "r²SCAN+rVV10_phase": "Of the 144 bonds that its middle has as cut, it has broken 0, and it has made 0 new. As vectors they lie 0.02 Å from the crystal's. The coordination there is 6.0. So it keeps its phase.", "energies": {"about": "The film's energy over that of its crystal and the gases, for the area of its two faces, so it's their mean. The cell takes up 2 H2O, as free molecules at 0 K.", "surface_energy_J_per_m2": {"r²SCAN+rVV10": 1.837, "r²SCAN": 1.684, "PBEsol": 1.588, "LDA": 1.65, "one-shot HSE06": 1.608, "spread_as_percent_of_the_main_value": 14}, "the_compound's_usual_phase": "rock salt (Fm-3m)", "the_film's_energy_over_that_phase's_crystal_and_the_gases_meV_per_cation": {"r²SCAN+rVV10": 284.3, "r²SCAN": 260.5, "PBEsol": 245.8, "LDA": 255.3, "one-shot HSE06": 248.8}, "coverage": "2.02 × (H2O taken up) per nm²", "energy_of_the_change_from_the_bare_film_eV": {"for": "each (H2O taken up)", "r²SCAN+rVV10": -2.681, "r²SCAN": -2.584, "PBEsol": -2.402, "LDA": -2.787, "one-shot HSE06": -2.482, "methods_agree_on_the_sign": "yes"}}, "r²SCAN+rVV10_stress": {"about": "The film's stress beyond its crystal's, as the mean of its two faces. It's positive where a face would shrink, and x is along the cell's first axis.", "surface_stress_N_per_m": {"xx": -3.55, "yy": 2.59, "xy": 0.0}}, "levels_eV": {"the_top's_vacuum_over_the_bottom's": {"r²SCAN+rVV10": 0.01, "r²SCAN": 0.01, "PBEsol": 0.01, "LDA": 0.01}, "about_the_edges": "Against the vacuum beside each face. The film's own edges are its last filled and first empty levels, wherever in the film they lie. The crystal's edges are those of the bulk, placed by the mean potential at the middle layers' cations, so they leave out surface states and confinement.", "the_film's_own_edges": {"r²SCAN+rVV10": {"top": {"ionisation_energy": 4.91, "electron_affinity": 1.81}, "bottom": {"ionisation_energy": 4.89, "electron_affinity": 1.8}, "gap": 3.1}, "one-shot HSE06": {"top": {"ionisation_energy": 5.75, "electron_affinity": 1.69}, "bottom": {"ionisation_energy": 5.74, "electron_affinity": 1.68}, "gap": 4.06}}, "the_crystal's_edges": {"r²SCAN+rVV10": {"top": {"ionisation_energy": 5.84, "electron_affinity": 0.09}, "bottom": {"ionisation_energy": 5.82, "electron_affinity": 0.07}, "gap": 5.75}, "one-shot HSE06": {"top": {"ionisation_energy": 6.61, "electron_affinity": 0.02}, "bottom": {"ionisation_energy": 6.6, "electron_affinity": 0.0}, "gap": 6.6}}, "change_in_the_crystal's_ionisation_energy_from_the_bare_film_as_the_faces'_mean": {"r²SCAN+rVV10": 0.02, "one-shot HSE06": 0.02, "methods_agree_on_the_sign": "too close to tell"}}, "r²SCAN+rVV10_structure": {"about": "Coordinations are Hoppe's effective ones, with their weighted bond lengths. An anion's charge is Bader's, with its hydrogens'. A face's anions are those down to 1.2 Å under its outer layer of cations.", "space_group_within_0.05_A": "P1", "its_cut_leaves_two_like_faces": true, "the_crystal": {"coordination": 6.0, "bond_A": 2.093, "bader_charge_e": 1.67, "anions": ["4 O on 6 cations at 2.09 Å, -1.67 e"]}, "layers_of_cations_from_the_top": {"coordination": [4.2, 5.9, 6.0, 6.0, 6.0, 6.0, 6.0, 6.0, 5.9, 4.2], "bond_A": [2.019, 2.077, 2.095, 2.092, 2.093, 2.093, 2.092, 2.095, 2.077, 2.019], "bader_charge_e": [1.66, 1.66, 1.67, 1.67, 1.67, 1.67, 1.67, 1.67, 1.66, 1.66]}, "spacings_between_them_A": [1.354, 1.541, 1.458, 1.491, 1.473, 1.49, 1.458, 1.54, 1.354], "their_changes_from_the_crystal's_percent": [-8.5, 4.1, -1.5, 0.7, -0.5, 0.7, -1.5, 4.1, -8.5], "each_face's_anions_and_any_foreign_ones_inside": {"top": ["3 O on 4 cations at 2.02 Å, -1.63 e", "1 OH on 2 cations at 1.99 Å, -0.83 e", "1 OH on 3 cations at 2.08 Å, -0.87 e"], "bottom": ["3 O on 4 cations at 2.02 Å, -1.63 e", "1 OH on 2 cations at 1.99 Å, -0.83 e", "1 OH on 3 cations at 2.08 Å, -0.87 e"]}, "cell_A": [[5.921, 0.0, 0.0], [0.0, 8.374, 0.0], [0.0, 0.0, 31.6]], "fractional_positions": {"H": "0.2134 0.9520 0.7788; 0.0834 0.2279 0.7368; 0.3333 0.5173 0.2635; 0.4629 0.7916 0.2212", "O": "0.2159 0.0228 0.7550; 0.0066 0.2741 0.7125; 0.4959 0.7394 0.7089; 0.4973 0.2580 0.7088; 0.9962 0.7354 0.7074; 0.7483 0.9993 0.6686; 0.2442 0.9989 0.6644; 0.7499 0.4941 0.6631; 0.2493 0.4967 0.6624; 0.9975 0.2468 0.6185; 0.4990 0.2460 0.6167; 0.4990 0.7486 0.6167; 0.9973 0.7486 0.6166; 0.7483 0.9981 0.5712; 0.2479 0.9980 0.5705; 0.7485 0.4974 0.5700; 0.2482 0.4973 0.5699; 0.9981 0.2478 0.5239; 0.4983 0.2478 0.5236; 0.4983 0.7481 0.5234; 0.9981 0.7481 0.5232; 0.7483 0.9979 0.4769; 0.2480 0.9980 0.4769; 0.7484 0.4982 0.4766; 0.2481 0.4983 0.4763; 0.9984 0.2486 0.4303; 0.4982 0.2486 0.4302; 0.4979 0.7478 0.4297; 0.9982 0.7478 0.4291; 0.2472 0.9971 0.3836; 0.7489 0.9971 0.3836; 0.7488 0.4998 0.3835; 0.2474 0.4990 0.3818; 0.4990 0.2487 0.3378; 0.9997 0.2513 0.3372; 0.4940 0.7468 0.3359; 0.9981 0.7461 0.3316; 0.2460 0.0099 0.2928; 0.7471 0.4872 0.2914; 0.7457 0.0059 0.2914; 0.2563 0.4711 0.2878; 0.4656 0.7221 0.2453", "Mg": "0.4728 0.0003 0.7131; 0.0059 0.9643 0.7101; 0.4988 0.4986 0.7058; 0.9999 0.5099 0.7044; 0.7443 0.2447 0.6667; 0.7416 0.7481 0.6659; 0.2522 0.7462 0.6649; 0.2551 0.2482 0.6645; 0.4970 0.9975 0.6177; 0.9983 0.9974 0.6176; 0.4996 0.4970 0.6158; 0.9979 0.4981 0.6158; 0.7483 0.2469 0.5709; 0.2483 0.2468 0.5706; 0.7486 0.7486 0.5705; 0.2479 0.7487 0.5704; 0.4981 0.9979 0.5237; 0.9982 0.9978 0.5237; 0.4984 0.4981 0.5232; 0.9981 0.4982 0.5231; 0.7481 0.2481 0.4771; 0.2483 0.2479 0.4771; 0.2483 0.7484 0.4765; 0.7481 0.7482 0.4765; 0.4977 0.9973 0.4299; 0.9986 0.9973 0.4297; 0.4983 0.4992 0.4296; 0.9982 0.4991 0.4293; 0.2477 0.2476 0.3844; 0.7494 0.2487 0.3844; 0.2482 0.7484 0.3826; 0.7470 0.7483 0.3825; 0.5049 0.4974 0.3357; 0.5019 0.9993 0.3354; 0.9915 0.9973 0.3344; 0.9940 0.5007 0.3336; 0.2496 0.2354 0.2959; 0.7485 0.2466 0.2945; 0.2557 0.7811 0.2901; 0.7225 0.7453 0.2872"}}, "run_times": ["a search of the faces with the learned potential PET-MAD, 5 runs (20 to 86 atoms): 69 to 467 s each on 16 vCPUs (AMD EPYC, Intel Xeon).", "relaxations with the learned potential PET-MAD (86 atoms): 49 s on 8 vCPUs (Intel Xeon).", "a film's PBEsol single point in Quantum ESPRESSO (20 atoms): 116 s on 16 vCPUs (AMD EPYC).", "a crystal's PBEsol single point in Quantum ESPRESSO (2 atoms): 17 s on 8 vCPUs (AMD EPYC)."]}